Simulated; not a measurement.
{"formula": "Na2Li2TiS4", "space_group": "I-42m", "property": "spin–orbit splittings at the band edges", "method": {"name": "r²SCAN with spin–orbit coupling", "program": "dft", "known_error": "In our tests on 11 semiconductors with no atom heavier than tellurium, r²SCAN's split-off energies were typically 5% under the measured ones (in Carrier and Wei, arXiv:cond-mat/0403409), while its gaps are usually too narrow, and its spin splittings have had only one test against measurement (Sakano et al., arXiv:1205.3005)."}, "notes": ["The bands, and so the gap, were made self-consistent with spin–orbit coupling, with no atom moved.", "Coordinates of k are in the reciprocal axes of the conventional cell.", "The remaining notes are on the crystal's structure and ground state.", "The gap in r²SCAN is typically 20 to 30% too narrow, by our tests."], "values": {"r²SCAN_gap_without_the_coupling_eV": 2.96, "r²SCAN_gap_with_the_coupling_eV": 2.96, "valence_top_at": "near k = (0.5, 0, 0)", "conduction_bottom_at": "zone-boundary point k = (0, 0, 1)", "valence_spin_splitting_meV": 5, "conduction_spin_splitting_meV": 0, "conduction_spin_splitting_coefficient_α_eV_Å": "under 0.05"}, "structure": {"cell": {"a": 6.042, "c": 11.985}, "sites": [["Na", "4e", 0, 0, 0.2838], ["Li", "4c", 0, 0.5, 0], ["Ti", "2a", 0, 0, 0], ["S", "8i", 0.2186, 0.2186, 0.1047]], "relaxed_in": "r²SCAN", "starting_structure": "a calculated one, made by putting other elements into a structure from the Materials Project or the Crystallography Open Database and relaxing it with the learned potential PET-OMat"}, "ground_state": {"method": "r²SCAN", "program": "dft", "energy_above_hull_meV_per_atom": 24, "magnetic_order": "none"}, "notes_on_the_results": {"notes": ["Without the coupling, neither edge is a threefold level that lies clear of the other bands, so no split-off energy is given.", "Spins at the valence edge: the band's two branches lie 5.3 meV apart. The edge is a valley away from the k-points at which time reversal makes them meet, so it has no linear coefficient. Of such points the band comes nearest to the edge at the zone-boundary point k = (0.5, 0.5, 0), 13 meV lower, near which its branches part by 2αk, with α of 0.16 eV Å along [1 1 0] and next to nothing across it.", "Spins at the conduction edge: the band's two branches lie within 1 meV of each other. Near the zone-boundary point k = (0, 0, 1) they have no splitting that is linear in k, or one with a coefficient under 0.05 eV Å. The fit gives about 0.031, which is too small to be resolved here."]}, "run_times": {"this_property": ["r²SCAN+SOC single point with band energies (9 atoms, 75 k-points, with a search for the band edges over many further k-points): 22 s on 16 vCPUs (Intel Xeon)."]}}